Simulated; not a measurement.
{"formula": "Y3ZnC", "space_group": "Pnma", "property": "plasma frequency and Fermi velocity", "method": {"name": "r²SCAN", "program": "The DFT code and BoltzTraP2 26.3.1", "known_error": "In our tests on 28 metals, its plasma frequencies missed the measured ones by 13% in the median and were mostly too high, most of all in the magnets Fe and FeSn, at 1.7 and 2.6 times the measured."}, "notes": ["BoltzTraP2 interpolated the bands from 565 irreducible k-points. The sums over the Fermi surface are at 300 K, without spin–orbit coupling. The plasma frequency is Drude's, unscreened. All electrons are taken to have one mean free path λ, which isn't calculated. Correlations that make electrons heavier are left out."], "structure": {"cell": {"a": 6.968, "b": 9.627, "c": 6.772}, "sites": [["Y", "4c", 0.0129, 0.25, 0.0878], ["Y", "8d", 0.225, 0.0427, 0.7215], ["Zn", "4c", 0.465, 0.25, 0.9844], ["C", "4a", 0, 0, 0]], "relaxed_in": "r²SCAN", "starting_structure": "a calculated one from the Alexandria database"}, "values": {"plasma_frequency_eV": 1.85, "rms_fermi_velocity_1e5_m_per_s": 1.97, "resistivity_times_mean_free_path_1e-16_ohm_m2": 31.0, "lowest_plasma_frequency_eV": 1.3, "highest_plasma_frequency_eV": 2.26, "resistivity_times_mean_free_path_along_best_axis_1e-16_ohm_m2": 20.3, "resistivity_times_mean_free_path_along_worst_axis_1e-16_ohm_m2": 55.6}, "ground_state": {"method": "r²SCAN", "program": "dft", "energy_above_hull_meV_per_atom": 13, "magnetic_order": "none"}, "notes_on_the_results": {"notes": ["The plasma frequency is 2.26 eV along a, 1.86 along b and 1.30 along c, with a root mean square of 1.85. On their own k-mesh, these sums have 0.77 states per eV and atom at the Fermi level.", "The resistivity times λ is 20.3 × 10⁻¹⁶ Ω m² along a, 34.0 along b and 55.6 along c, with a harmonic mean of 31.0."]}, "run_times": {"this_property": ["r²SCAN single point with band energies, 7 runs (20 atoms, 96 k-points): from 16 s (bands at 42 k-points) to 53 s (bands at 565 k-points) on 16 vCPUs (AMD EPYC), summing to 4.1 min.", "BoltzTraP2, band interpolation and Boltzmann transport, 4 runs (20 atoms): from 2 s (9 bands, 42 irreducible k-points) to 4 s (10 bands, 565 irreducible k-points) on 4 vCPUs (AMD EPYC), summing to 11 s.", "Together these used 67 vCPU-minutes."]}}